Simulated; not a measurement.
{"formula": "Ca2Au3Zn4Ge", "space_group": "P-4m2", "property": "optical response and colour of a metal", "method": {"name": "r²SCAN", "program": "dft", "known_error": "In our tests on 21 metals, its reflectance near 633 nm missed the measured one by 4 percentage points in the median, but by 19 to 28 in copper, TiN and AuAl₂, and in an earlier test by 38 in VN."}, "notes": ["The spectrum is that of independent particles, without local fields or spin–orbit coupling. The free electrons' damping isn't calculated, but taken as 0.1 eV. The transitions between bands are smeared by 0.1 eV, and their lifetimes, which would smooth peaks and dips, are left out.", "A reflectance is a flat surface's at normal incidence, and the colour is that of its mirror reflection in daylight. They and ε are means over polarisations. The film is free-standing and has that mean ε, and the sunlight is AM1.5G. The sphere is far smaller than the wavelength, and a value for a range is a mean over photon energy. The dip is the lowest clear local minimum from 390 to 750 nm, and its place is only rough.", "r²SCAN puts the filled d bands of Au too high, so any transitions from them begin too low, in a true metal by some tenths of an eV.", "The lowest plasmon is taken as the first energy at which ε₁ rises through zero with an ε₂ under 2, or under 5 if that zero is sharp. The strongest peak of energy loss can lie far higher. Over 8 eV ε₁ often grazes zero, so the plasmon can be many eV wide, and another zero could have counted. Its energy hasn't been tested against measurement."], "structure": {"cell": {"a": 4.217, "c": 11.076}, "sites": [["Ca", "2g", 0, 0.5, 0.2448], ["Au", "1a", 0, 0, 0], ["Au", "2g", 0, 0.5, 0.638], ["Zn", "1c", 0.5, 0.5, 0.5], ["Zn", "1d", 0, 0, 0.5], ["Zn", "2g", 0, 0.5, 0.8646], ["Ge", "1b", 0.5, 0.5, 0]], "relaxed_in": "r²SCAN", "starting_structure": "a calculated one from the Alexandria database"}, "values": {"unscreened_plasma_energy_of_free_electrons_eV": 5.12, "least_unscreened_plasma_energy_over_polarisations_eV": 2.84, "polarisation_of_plasmon_and_onset": "across c", "lowest_plasmon_eV": 11.15, "interband_onset_eV": null, "reflectance_percent": {"450 nm": 68, "550 nm": 73, "633 nm": 71, "650 nm": 71}, "permittivity_at_633_nm": {"ε1": -16, "ε2": 20}, "dip_in_reflectance": {"wavelength_nm": 700, "reflectance_percent": 67}, "interband_ε2": {"0.5 eV": 116, "0.75 eV": 43, "1 eV": 41, "1.25 eV": 29, "1.5 eV": 24, "2 eV": 18, "3 eV": 6.1, "5 eV": 5.5}, "plasmonic_quality_−ε1/ε2_at_633_nm": 0.79, "colour_CIELAB": {"L*": 88, "a*": -3, "b*": 4, "C*": 5}, "sunlight_absorbed_by_an_opaque_piece_percent": 27, "daylight_through_a_10_nm_film_percent": 25, "width_of_hyperbolic_range_eV": 0.0, "absorption_of_a_small_sphere_in_water_um2_per_um3": {"400 to 700 nm": 20, "700 to 1350 nm": 3.9}, "mean_interband_ε2_from_800_to_2500_nm": 42}, "ground_state": {"method": "r²SCAN", "program": "dft", "energy_above_hull_meV_per_atom": 67, "magnetic_order": "none"}, "notes_on_the_results": {"notes": ["The free electrons' plasma energy is 5.12 eV (5.9 across c and 2.8 along c). The plasmon is given for light polarised across c, where the crystal conducts best. With the transitions between bands, the lowest plasmon lies at 11.15 eV, where that polarisation's ε₁ rises through zero and ε₂, with the free electrons' part, is 1.2.", "For light polarised across c, the ε₂ of the transitions between bands is already over 1 at 0.3 eV, the lowest energy that is looked at, so no onset is given. A clear window, in which it stays under 1 just above the plasmon, is looked for only where the plasmon lies under 5 eV.", "At 633 nm, depending on the polarisation, it reflects 70% across c and 74% along c, a contrast of 3 points by the unrounded values.", "The absorption of a small sphere of it in water has no strong, clear peak between 0.5 and 5 eV, but rises to 80 μm² per μm³ by 5 eV. The sphere's plasmon needs ε₁ near −3.5 and a small ε₂.", "From 0.3 eV, the lowest energy that is looked at, to 0.42 eV, ε₁ is negative for one polarisation and positive for another, and that is the widest of several such stretches. But to count as hyperbolic it has to be larger in size than ε₂ in both, and no such range is 0.05 eV wide. Within that stretch it comes nearest at 0.30 eV, where ε is −297 + 326i across c and 66 + 189i along c."]}, "run_times": {"this_property": ["r²SCAN single point with independent-particle optics (10 atoms, 300 k-points, 75-point k-mesh for the optics, 141 bands, k·p interpolation between the k-points): 67 s on 4 vCPUs (AMD EPYC)."]}}